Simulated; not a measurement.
{"series": "Core levels after adsorption of Ru(EtCp)2 on hydroxylated HfO₂", "what_changes": "its form and face", "about": "These values are gathered from the members' own records, and the series may have further members that aren't given here. A pair of members is compared in the methods that have both. The methods disagree on it if two put it in opposite orders, each by more than any stated margin, and it's otherwise too close to tell if one is within that margin. Signs are counted likewise. A percentage is null where the mean size is within the margin. Agreement between methods doesn't show that they're right.", "quantities": [{"quantity": "Ru 3d5/2 binding energy from the clean face's vacuum level, in eV", "methods_and_checks": ["Plane-wave PAW DFT in VASP 6.6.1, as the difference of total energies with and without a core hole, corrected on a surface for the hole's periodic images. Each functional takes the same structure, which r²SCAN+rVV10 in our DFT code relaxed, mostly from a learned potential's proposal. Each element's binding energies are tied to one measured line, so the functionals' agreement on their size shows little, and it's their changes between members that test them. The runs have a frozen core, and on our test molecules r²SCAN's 2p shifts of Al, Si, P and S were on average 6 to 7% larger than all-electron PySCF's, by up to 0.6 eV, and some metals' were off by as large a share or more. A small shift whose initial- and final-state parts nearly cancel can be off by a larger one. A member with unlike atoms of an element gives the sort that its note names. Unless the quantity names an element, that atom can be of another element from one member to the next, as the one that binds comes first. Outside metals each face has its own zero, its vacuum level, so a change of binding energy between faces includes that of their potentials, and spectra wouldn't show it as it stands. Members can differ in their site and coverage, and their own records have the known errors."], "members": [{"member": "hydroxylated monoclinic HfO₂(-111), with 2.3 terminal OH and 2.3 bridging OH per nm²", "note": "3d5/2 of Ru in Ru(EtCp)2 (which has no bond to the surface), bonded to 10 C; its sort is unchecked against measurements", "r²SCAN": 285.2, "HSE06": 285.2, "PBEsol": 285.08}, {"member": "amorphous HfO₂ with 6.7 OH per nm²", "note": "3d5/2 of Ru in Ru(EtCp)2 (which has no bond to the surface), bonded to 10 C; its sort is unchecked against measurements", "r²SCAN": 284.91, "HSE06": 284.91, "PBEsol": 284.78}], "agreement": {"margin": 0.1, "all methods": {"on_each_member's_sign": {"agree": 2, "disagree": 0}, "on_each_pair's_order": {"agree": 1, "disagree": 0}}, "HSE06 against r²SCAN": {"on_each_member's_sign": {"agree": 2, "disagree": 0}, "on_each_pair's_order": {"agree": 1, "disagree": 0}, "mean_difference": 0.0, "mean_absolute_difference_as_percent_of_the_mean_size": 0.0, "mean_absolute_difference_in_changes_between_members_as_percent_of_their_mean_size": 0.0}, "PBEsol against r²SCAN": {"on_each_member's_sign": {"agree": 2, "disagree": 0}, "on_each_pair's_order": {"agree": 1, "disagree": 0}, "mean_difference": -0.125, "mean_absolute_difference_as_percent_of_the_mean_size": 0.0, "mean_absolute_difference_in_changes_between_members_as_percent_of_their_mean_size": 3.4}}}, {"quantity": "shift from free Ru(EtCp)2's Ru bonded to 10 C, in eV", "methods_and_checks": ["Plane-wave PAW DFT in VASP 6.6.1, as the difference of total energies with and without a core hole, corrected on a surface for the hole's periodic images. Each functional takes the same structure, which r²SCAN+rVV10 in our DFT code relaxed, mostly from a learned potential's proposal. Each element's binding energies are tied to one measured line, so the functionals' agreement on their size shows little, and it's their changes between members that test them. The runs have a frozen core, and on our test molecules r²SCAN's 2p shifts of Al, Si, P and S were on average 6 to 7% larger than all-electron PySCF's, by up to 0.6 eV, and some metals' were off by as large a share or more. A small shift whose initial- and final-state parts nearly cancel can be off by a larger one. A member with unlike atoms of an element gives the sort that its note names. Unless the quantity names an element, that atom can be of another element from one member to the next, as the one that binds comes first. Outside metals each face has its own zero, its vacuum level, so a change of binding energy between faces includes that of their potentials, and spectra wouldn't show it as it stands. Members can differ in their site and coverage, and their own records have the known errors."], "members": [{"member": "hydroxylated monoclinic HfO₂(-111), with 2.3 terminal OH and 2.3 bridging OH per nm²", "note": "3d5/2 of Ru in Ru(EtCp)2 (which has no bond to the surface), bonded to 10 C; counted from free Ru(EtCp)2's Ru bonded to 10 C; its sort is unchecked against measurements", "r²SCAN": -0.28, "HSE06": -0.28, "PBEsol": -0.34}, {"member": "amorphous HfO₂ with 6.7 OH per nm²", "note": "3d5/2 of Ru in Ru(EtCp)2 (which has no bond to the surface), bonded to 10 C; counted from free Ru(EtCp)2's Ru bonded to 10 C; its sort is unchecked against measurements", "r²SCAN": -0.58, "HSE06": -0.57, "PBEsol": -0.65}], "agreement": {"margin": 0.1, "all methods": {"on_each_member's_sign": {"agree": 2, "disagree": 0}, "on_each_pair's_order": {"agree": 1, "disagree": 0}}, "HSE06 against r²SCAN": {"on_each_member's_sign": {"agree": 2, "disagree": 0}, "on_each_pair's_order": {"agree": 1, "disagree": 0}, "mean_difference": 0.005, "mean_absolute_difference_as_percent_of_the_mean_size": 1.2, "mean_absolute_difference_in_changes_between_members_as_percent_of_their_mean_size": 3.3}, "PBEsol against r²SCAN": {"on_each_member's_sign": {"agree": 2, "disagree": 0}, "on_each_pair's_order": {"agree": 1, "disagree": 0}, "mean_difference": -0.065, "mean_absolute_difference_as_percent_of_the_mean_size": 15.1, "mean_absolute_difference_in_changes_between_members_as_percent_of_their_mean_size": 3.3}}}, {"quantity": "C 1s binding energy from the clean face's vacuum level, in eV", "methods_and_checks": ["Plane-wave PAW DFT in VASP 6.6.1, as the difference of total energies with and without a core hole, corrected on a surface for the hole's periodic images. Each functional takes the same structure, which r²SCAN+rVV10 in our DFT code relaxed, mostly from a learned potential's proposal. Each element's binding energies are tied to one measured line, so the functionals' agreement on their size shows little, and it's their changes between members that test them. The runs have a frozen core, and on our test molecules r²SCAN's 2p shifts of Al, Si, P and S were on average 6 to 7% larger than all-electron PySCF's, by up to 0.6 eV, and some metals' were off by as large a share or more. A small shift whose initial- and final-state parts nearly cancel can be off by a larger one. A member with unlike atoms of an element gives the sort that its note names. Unless the quantity names an element, that atom can be of another element from one member to the next, as the one that binds comes first. Outside metals each face has its own zero, its vacuum level, so a change of binding energy between faces includes that of their potentials, and spectra wouldn't show it as it stands. Members can differ in their site and coverage, and their own records have the known errors."], "members": [{"member": "hydroxylated monoclinic HfO₂(-111), with 2.3 terminal OH and 2.3 bridging OH per nm²", "note": "1s of C in Ru(EtCp)2 (which has no bond to the surface), bonded to H, 2 C and Ru; its sort is unchecked against measurements", "r²SCAN": 289.54, "HSE06": 289.62, "PBEsol": 289.62}, {"member": "amorphous HfO₂ with 6.7 OH per nm²", "note": "1s of C in Ru(EtCp)2 (which has no bond to the surface), bonded to H, 2 C and Ru; its sort is unchecked against measurements", "r²SCAN": 289.15, "HSE06": 289.25, "PBEsol": 289.22}], "agreement": {"margin": 0.1, "all methods": {"on_each_member's_sign": {"agree": 2, "disagree": 0}, "on_each_pair's_order": {"agree": 1, "disagree": 0}}, "HSE06 against r²SCAN": {"on_each_member's_sign": {"agree": 2, "disagree": 0}, "on_each_pair's_order": {"agree": 1, "disagree": 0}, "mean_difference": 0.09, "mean_absolute_difference_as_percent_of_the_mean_size": 0.0, "mean_absolute_difference_in_changes_between_members_as_percent_of_their_mean_size": 5.1}, "PBEsol against r²SCAN": {"on_each_member's_sign": {"agree": 2, "disagree": 0}, "on_each_pair's_order": {"agree": 1, "disagree": 0}, "mean_difference": 0.075, "mean_absolute_difference_as_percent_of_the_mean_size": 0.0, "mean_absolute_difference_in_changes_between_members_as_percent_of_their_mean_size": 2.6}}}, {"quantity": "shift from free Ru(EtCp)2's C bonded to H, 2 C and Ru, in eV", "methods_and_checks": ["Plane-wave PAW DFT in VASP 6.6.1, as the difference of total energies with and without a core hole, corrected on a surface for the hole's periodic images. Each functional takes the same structure, which r²SCAN+rVV10 in our DFT code relaxed, mostly from a learned potential's proposal. Each element's binding energies are tied to one measured line, so the functionals' agreement on their size shows little, and it's their changes between members that test them. The runs have a frozen core, and on our test molecules r²SCAN's 2p shifts of Al, Si, P and S were on average 6 to 7% larger than all-electron PySCF's, by up to 0.6 eV, and some metals' were off by as large a share or more. A small shift whose initial- and final-state parts nearly cancel can be off by a larger one. A member with unlike atoms of an element gives the sort that its note names. Unless the quantity names an element, that atom can be of another element from one member to the next, as the one that binds comes first. Outside metals each face has its own zero, its vacuum level, so a change of binding energy between faces includes that of their potentials, and spectra wouldn't show it as it stands. Members can differ in their site and coverage, and their own records have the known errors."], "members": [{"member": "hydroxylated monoclinic HfO₂(-111), with 2.3 terminal OH and 2.3 bridging OH per nm²", "note": "1s of C in Ru(EtCp)2 (which has no bond to the surface), bonded to H, 2 C and Ru; counted from free Ru(EtCp)2's C bonded to H, 2 C and Ru (the one at 289.77 eV in r²SCAN, 1.43, 1.43 and 2.18 Å from its heavy neighbours); its sort is unchecked against measurements. Of its like atoms that share a line, only the one with the hole gives the shift. They differ in the gas, so a step to another member can include a change of atom.", "r²SCAN": -0.23, "HSE06": -0.23, "PBEsol": -0.28}, {"member": "amorphous HfO₂ with 6.7 OH per nm²", "note": "1s of C in Ru(EtCp)2 (which has no bond to the surface), bonded to H, 2 C and Ru; counted from free Ru(EtCp)2's C bonded to H, 2 C and Ru (the one at 289.77 eV in r²SCAN, 1.43, 1.43 and 2.18 Å from its heavy neighbours); its sort is unchecked against measurements. Of its like atoms that share a line, only the one with the hole gives the shift. They differ in the gas, so a step to another member can include a change of atom.", "r²SCAN": -0.61, "HSE06": -0.6, "PBEsol": -0.68}], "agreement": {"margin": 0.1, "all methods": {"on_each_member's_sign": {"agree": 2, "disagree": 0}, "on_each_pair's_order": {"agree": 1, "disagree": 0}}, "HSE06 against r²SCAN": {"on_each_member's_sign": {"agree": 2, "disagree": 0}, "on_each_pair's_order": {"agree": 1, "disagree": 0}, "mean_difference": 0.005, "mean_absolute_difference_as_percent_of_the_mean_size": 1.2, "mean_absolute_difference_in_changes_between_members_as_percent_of_their_mean_size": 2.6}, "PBEsol against r²SCAN": {"on_each_member's_sign": {"agree": 2, "disagree": 0}, "on_each_pair's_order": {"agree": 1, "disagree": 0}, "mean_difference": -0.06, "mean_absolute_difference_as_percent_of_the_mean_size": 14.3, "mean_absolute_difference_in_changes_between_members_as_percent_of_their_mean_size": 5.3}}}, {"quantity": "shift from free Ru(EtCp)2's C bonded to 3 C and Ru, in eV", "methods_and_checks": ["Plane-wave PAW DFT in VASP 6.6.1, as the difference of total energies with and without a core hole, corrected on a surface for the hole's periodic images. Each functional takes the same structure, which r²SCAN+rVV10 in our DFT code relaxed, mostly from a learned potential's proposal. Each element's binding energies are tied to one measured line, so the functionals' agreement on their size shows little, and it's their changes between members that test them. The runs have a frozen core, and on our test molecules r²SCAN's 2p shifts of Al, Si, P and S were on average 6 to 7% larger than all-electron PySCF's, by up to 0.6 eV, and some metals' were off by as large a share or more. A small shift whose initial- and final-state parts nearly cancel can be off by a larger one. A member with unlike atoms of an element gives the sort that its note names. Unless the quantity names an element, that atom can be of another element from one member to the next, as the one that binds comes first. Outside metals each face has its own zero, its vacuum level, so a change of binding energy between faces includes that of their potentials, and spectra wouldn't show it as it stands. Members can differ in their site and coverage, and their own records have the known errors."], "members": [{"member": "hydroxylated monoclinic HfO₂(-111), with 2.3 terminal OH and 2.3 bridging OH per nm²", "note": "1s of C in Ru(EtCp)2 (which has no bond to the surface), bonded to 3 C and Ru; counted from free Ru(EtCp)2's C bonded to 3 C and Ru; its sort is unchecked against measurements", "r²SCAN": -0.22, "HSE06": -0.22, "PBEsol": -0.27}, {"member": "amorphous HfO₂ with 6.7 OH per nm²", "note": "1s of C in Ru(EtCp)2 (which has no bond to the surface), bonded to 3 C and Ru; counted from free Ru(EtCp)2's C bonded to 3 C and Ru; its sort is unchecked against measurements", "r²SCAN": -0.66, "HSE06": -0.67, "PBEsol": -0.74}], "agreement": {"margin": 0.1, "all methods": {"on_each_member's_sign": {"agree": 2, "disagree": 0}, "on_each_pair's_order": {"agree": 1, "disagree": 0}}, "HSE06 against r²SCAN": {"on_each_member's_sign": {"agree": 2, "disagree": 0}, "on_each_pair's_order": {"agree": 1, "disagree": 0}, "mean_difference": -0.005, "mean_absolute_difference_as_percent_of_the_mean_size": 1.1, "mean_absolute_difference_in_changes_between_members_as_percent_of_their_mean_size": 2.3}, "PBEsol against r²SCAN": {"on_each_member's_sign": {"agree": 2, "disagree": 0}, "on_each_pair's_order": {"agree": 1, "disagree": 0}, "mean_difference": -0.065, "mean_absolute_difference_as_percent_of_the_mean_size": 14.8, "mean_absolute_difference_in_changes_between_members_as_percent_of_their_mean_size": 6.8}}}, {"quantity": "shift from free Ru(EtCp)2's C bonded to 3 H and C, in eV", "methods_and_checks": ["Plane-wave PAW DFT in VASP 6.6.1, as the difference of total energies with and without a core hole, corrected on a surface for the hole's periodic images. Each functional takes the same structure, which r²SCAN+rVV10 in our DFT code relaxed, mostly from a learned potential's proposal. Each element's binding energies are tied to one measured line, so the functionals' agreement on their size shows little, and it's their changes between members that test them. The runs have a frozen core, and on our test molecules r²SCAN's 2p shifts of Al, Si, P and S were on average 6 to 7% larger than all-electron PySCF's, by up to 0.6 eV, and some metals' were off by as large a share or more. A small shift whose initial- and final-state parts nearly cancel can be off by a larger one. A member with unlike atoms of an element gives the sort that its note names. Unless the quantity names an element, that atom can be of another element from one member to the next, as the one that binds comes first. Outside metals each face has its own zero, its vacuum level, so a change of binding energy between faces includes that of their potentials, and spectra wouldn't show it as it stands. Members can differ in their site and coverage, and their own records have the known errors."], "members": [{"member": "hydroxylated monoclinic HfO₂(-111), with 2.3 terminal OH and 2.3 bridging OH per nm²", "note": "1s of C in Ru(EtCp)2 (which has no bond to the surface), bonded to 3 H and C; counted from free Ru(EtCp)2's C bonded to 3 H and C; its sort is unchecked against measurements", "r²SCAN": -0.45, "HSE06": -0.44, "PBEsol": -0.52}, {"member": "amorphous HfO₂ with 6.7 OH per nm²", "note": "1s of C in Ru(EtCp)2 (which has no bond to the surface), bonded to 3 H and C; counted from free Ru(EtCp)2's C bonded to 3 H and C; its sort is unchecked against measurements", "r²SCAN": -1.12, "HSE06": -1.11, "PBEsol": -1.19}], "agreement": {"margin": 0.1, "all methods": {"on_each_member's_sign": {"agree": 2, "disagree": 0}, "on_each_pair's_order": {"agree": 1, "disagree": 0}}, "HSE06 against r²SCAN": {"on_each_member's_sign": {"agree": 2, "disagree": 0}, "on_each_pair's_order": {"agree": 1, "disagree": 0}, "mean_difference": 0.01, "mean_absolute_difference_as_percent_of_the_mean_size": 1.3, "mean_absolute_difference_in_changes_between_members_as_percent_of_their_mean_size": 0.0}, "PBEsol against r²SCAN": {"on_each_member's_sign": {"agree": 2, "disagree": 0}, "on_each_pair's_order": {"agree": 1, "disagree": 0}, "mean_difference": -0.07, "mean_absolute_difference_as_percent_of_the_mean_size": 8.9, "mean_absolute_difference_in_changes_between_members_as_percent_of_their_mean_size": 0.0}}}, {"quantity": "shift from free Ru(EtCp)2's C bonded to 2 H and 2 C, in eV", "methods_and_checks": ["Plane-wave PAW DFT in VASP 6.6.1, as the difference of total energies with and without a core hole, corrected on a surface for the hole's periodic images. Each functional takes the same structure, which r²SCAN+rVV10 in our DFT code relaxed, mostly from a learned potential's proposal. Each element's binding energies are tied to one measured line, so the functionals' agreement on their size shows little, and it's their changes between members that test them. The runs have a frozen core, and on our test molecules r²SCAN's 2p shifts of Al, Si, P and S were on average 6 to 7% larger than all-electron PySCF's, by up to 0.6 eV, and some metals' were off by as large a share or more. A small shift whose initial- and final-state parts nearly cancel can be off by a larger one. A member with unlike atoms of an element gives the sort that its note names. Unless the quantity names an element, that atom can be of another element from one member to the next, as the one that binds comes first. Outside metals each face has its own zero, its vacuum level, so a change of binding energy between faces includes that of their potentials, and spectra wouldn't show it as it stands. Members can differ in their site and coverage, and their own records have the known errors."], "members": [{"member": "hydroxylated monoclinic HfO₂(-111), with 2.3 terminal OH and 2.3 bridging OH per nm²", "note": "1s of C in Ru(EtCp)2 (which has no bond to the surface), bonded to 2 H and 2 C; counted from free Ru(EtCp)2's C bonded to 2 H and 2 C; its sort is unchecked against measurements", "r²SCAN": -0.24, "HSE06": -0.24, "PBEsol": -0.3}, {"member": "amorphous HfO₂ with 6.7 OH per nm²", "note": "1s of C in Ru(EtCp)2 (which has no bond to the surface), bonded to 2 H and 2 C; counted from free Ru(EtCp)2's C bonded to 2 H and 2 C; its sort is unchecked against measurements", "r²SCAN": -0.74, "HSE06": -0.74, "PBEsol": -0.81}], "agreement": {"margin": 0.1, "all methods": {"on_each_member's_sign": {"agree": 2, "disagree": 0}, "on_each_pair's_order": {"agree": 1, "disagree": 0}}, "HSE06 against r²SCAN": {"on_each_member's_sign": {"agree": 2, "disagree": 0}, "on_each_pair's_order": {"agree": 1, "disagree": 0}, "mean_difference": 0.0, "mean_absolute_difference_as_percent_of_the_mean_size": 0.0, "mean_absolute_difference_in_changes_between_members_as_percent_of_their_mean_size": 0.0}, "PBEsol against r²SCAN": {"on_each_member's_sign": {"agree": 2, "disagree": 0}, "on_each_pair's_order": {"agree": 1, "disagree": 0}, "mean_difference": -0.065, "mean_absolute_difference_as_percent_of_the_mean_size": 13.3, "mean_absolute_difference_in_changes_between_members_as_percent_of_their_mean_size": 2.0}}}]}